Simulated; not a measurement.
{"series": "Ions by the loss of Me from GaMeₙ(AsH3), in the gas", "what_changes": "the number of Me ligands, n", "about": "These values are gathered from the members' own records, and the series may have further members that aren't given here. A pair of members is compared in the methods that have both. The methods disagree on it if two put it in opposite orders, each by more than any stated margin, and it's otherwise too close to tell if one is within that margin. Signs are counted likewise. A percentage is null where the mean size is within the margin. Agreement between methods doesn't show that they're right.", "quantities": [{"quantity": "the threshold at 0 K of dissociative attachment, with the electron on what is lost, in eV"}, {"quantity": "the threshold at 0 K of dissociative ionisation, in eV", "methods_and_checks": ["A threshold is the least energy that an electron has to bring for the parts at rest, with no barrier or resonance calculated, and a negative one means that the step gives out energy. Single points in PySCF, in a triple-zeta basis with diffuse functions (quadruple zeta for CCSD(T)), on ωB97X-D3(BJ) structures, with a shared spin–orbit shift and, unless the value is vertical, zero-point energy. A member may never have been made. Each ion has the lowest form that any start reached. Other isomers weren't searched for, and may lie lower. The check that follows covers only the members that are marked as within it. On 16 measured thresholds of dissociative ionisation (of halomethanes, three hydrides and three carbonyls), ωB97M-V is off by a mean of 0.25 eV (2.1%), which passes the limit of 3% that was set beforehand, as do its trends."], "members": [{"member": "e⁻ + GaMe(AsH3) → Ga(AsH3)⁺ + CH3 + 2 e⁻", "ωB97M-V": 8.0, "PBE0-D3(BJ)": 7.93, "r²SCAN-D4": 7.93, "B2GP-PLYP-D3(BJ)": 7.91, "CCSD(T)": 8.02}, {"member": "e⁻ + GaMe2(AsH3) → GaMe(AsH3)⁺ + CH3 + 2 e⁻", "ωB97M-V": 8.54, "PBE0-D3(BJ)": 8.49, "r²SCAN-D4": 8.46, "B2GP-PLYP-D3(BJ)": 8.46, "CCSD(T)": 8.61}, {"member": "e⁻ + GaMe3(AsH3) → GaMe2(AsH3)⁺ + CH3 + 2 e⁻", "ωB97M-V": 8.51, "PBE0-D3(BJ)": 8.39, "r²SCAN-D4": 8.32, "B2GP-PLYP-D3(BJ)": 8.42, "CCSD(T)": 8.55}], "agreement": {"margin": 0.05, "all methods": {"on_each_member's_sign": {"agree": 3, "disagree": 0}, "on_each_pair's_order": {"agree": 2, "disagree": 0, "too_close_to_tell": 1}}, "PBE0-D3(BJ) against ωB97M-V": {"on_each_member's_sign": {"agree": 3, "disagree": 0}, "on_each_pair's_order": {"agree": 2, "disagree": 0, "too_close_to_tell": 1}, "mean_difference": -0.08, "mean_absolute_difference_as_percent_of_the_mean_size": 1.0, "mean_absolute_difference_in_changes_between_members_as_percent_of_their_mean_size": 13.0}, "r²SCAN-D4 against ωB97M-V": {"on_each_member's_sign": {"agree": 3, "disagree": 0}, "on_each_pair's_order": {"agree": 2, "disagree": 0, "too_close_to_tell": 1}, "mean_difference": -0.113, "mean_absolute_difference_as_percent_of_the_mean_size": 1.4, "mean_absolute_difference_in_changes_between_members_as_percent_of_their_mean_size": 22.2}, "B2GP-PLYP-D3(BJ) against ωB97M-V": {"on_each_member's_sign": {"agree": 3, "disagree": 0}, "on_each_pair's_order": {"agree": 2, "disagree": 0, "too_close_to_tell": 1}, "mean_difference": -0.0867, "mean_absolute_difference_as_percent_of_the_mean_size": 1.0, "mean_absolute_difference_in_changes_between_members_as_percent_of_their_mean_size": 1.9}, "CCSD(T) against ωB97M-V": {"on_each_member's_sign": {"agree": 3, "disagree": 0}, "on_each_pair's_order": {"agree": 2, "disagree": 0, "too_close_to_tell": 1}, "mean_difference": 0.0433, "mean_absolute_difference_as_percent_of_the_mean_size": 0.5, "mean_absolute_difference_in_changes_between_members_as_percent_of_their_mean_size": 9.3}}}, {"quantity": "the threshold at 0 K of dissociative attachment, with the electron on what remains, in eV"}]}